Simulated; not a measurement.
{"formula": "Zr4Sn", "space_group": "Imma", "property": "relaxed structure and formation energy", "method": {"name": "r²SCAN", "program": "dft", "known_error": "On alloys and other crystals with few anions or none in our tests, it missed measured formation enthalpies by 0.05 eV per atom and volumes by 1.5% on average. Its competing phases and elements may have used any of our builds. Put on one zero, their energies agreed within 0.13 meV per atom in nine of ten, but about one magnetic run in fifty ended in another state."}, "notes": ["A learned potential took the relaxation's first steps, and DFT finished it. No distortion of lower symmetry was looked for, except any that an order of spins or orbitals brings, so the crystal may be unstable against one.", "The values with spin–orbit coupling rest on a further run, with no atom moved. All the others leave it out.", "The hull is built from a list of measured and predicted phases of these elements, in the same method. Most of those were relaxed by a learned potential and then loosely by DFT, which in a few left the potential's cell as it was.", "In our tests the cohesive energies of 22 transition metals missed by 0.4 eV per atom on average, and a compound carries its elements' errors in proportion.", "The states at the Fermi level are averaged over about 0.1 eV.", "A label such as Zr1 counts that element's sites, in the structure's order.", "The formation energy is relative to ω-Zr (lower in r²SCAN than its usual form) and grey Sn.", "Our list of phases has no other structure of this formula, so none was compared.", "r²SCAN puts grey tin, the reference for Sn, about 0.1 eV per atom too far below white tin, the metal (against the real difference in Mehl et al., arXiv:2010.07168). So a metal's formation energy can be about 0.1 eV too high for each Sn atom, as our fit to measured intermetallics also finds, with a wide scatter. That changes its energy above the hull only where elemental Sn is a competing phase."], "values": {"formation_energy_eV_per_atom": -0.233, "energy_above_hull_meV_per_atom": 105, "cohesive_energy_eV_per_atom": 5.44, "band_gap_eV": 0.0, "states_at_fermi_level_per_eV_per_atom": 0.88, "unenhanced_sommerfeld_coefficient_mJ_per_K2_per_mol_of_atoms": 2.08, "density_g_per_cm3": 7.2, "volume_Å3_per_atom": 22.31, "magnetic_order": "none", "formation_energy_with_spin_orbit_eV_per_atom": -0.233, "band_gap_with_spin_orbit_eV": 0.0, "states_at_fermi_level_with_spin_orbit_per_eV_per_atom": 0.88, "dimensions_of_bonding": 3, "is_polar": false, "nearest_neighbours_Å": {"Zr–Zr": 2.91, "Zr–Sn": 3.05}, "neighbours": {"Zr1": "8 Zr (2 at 2.94, 2 at 3.05 and 4 at 3.25 Å) and 4 Sn at 3.33 Å [cuboctahedron]", "Zr2": "3 Sn (2 at 3.05 and 1 at 3.10 Å) and 10 Zr (4 at 3.24, 4 at 3.25 and 2 at 3.37 Å)", "Zr3": "8 Zr at 2.91 to 3.37 Å and 3 Sn (2 at 3.19 and 1 at 3.24 Å)", "Sn": "13 Zr at 3.05 to 3.33 Å"}, "lowest_mixture_of_other_formulas": [{"formula": "Zr5Sn3", "space_group": "P6_3/mcm", "share_of_atoms": 0.533, "formation_energy_eV_per_atom": -0.633, "structure_is_from": "the Materials Project"}, {"formula": "Zr", "share_of_atoms": 0.467}], "energy_above_that_mixture_meV_per_atom": 105}, "structure": {"cell": {"a": 4.937, "b": 6.092, "c": 14.836}, "sites": [["Zr", "4a", 0, 0, 0], ["Zr", "4e", 0, 0.25, 0.4015], ["Zr", "8h", 0, 0.005, 0.1979], ["Sn", "4e", 0, 0.25, 0.6105]], "relaxed_in": "r²SCAN", "before_relaxation": {"source": "a calculated one from the Alexandria database", "space_group": "Imma", "cell": {"a": 4.919, "b": 6.108, "c": 14.951}, "sites": [["Zr", "4a", 0, 0, 0], ["Zr", "4e", 0, 0.25, 0.4014], ["Zr", "8h", 0, 0.005, 0.1972], ["Sn", "4e", 0, 0.25, 0.6104]]}}, "notes_on_the_results": {"notes": ["No lower state came from starting with parallel or opposed spins."]}, "run_times": {"relaxation_and_ground_state": ["The learned potential PET-MAD, first guess at the structure, which DFT may not use (10 atoms): 11 s on 4 vCPUs (AMD EPYC).", "r²SCAN single point, 11 runs (10 atoms): from 13 s to 50 s (both of those: 144 k-points, spin-polarised, light settings) on 4 vCPUs, summing to 4.9 min.", "r²SCAN single point, 5 runs (spin-polarised, light settings): from 6 s to 13 s (both of those: 10 atoms, 144 k-points) on 16 vCPUs (AMD EPYC), summing to 48 s.", "r²SCAN relaxation (10 atoms, 200 k-points, 5 steps): 11 s on 16 vCPUs (AMD EPYC).", "r²SCAN single point with band energies (10 atoms, 200 k-points, bands at 220 k-points): 18 s on 16 vCPUs (Intel Xeon).", "r²SCAN single point with density of states (10 atoms, 100 k-points, 800-point k-mesh for the density of states): 17 s on 16 vCPUs (Intel Xeon).", "r²SCAN+SOC single point with density of states (10 atoms, 100 k-points, 800-point k-mesh for the density of states): 46 s on 16 vCPUs (Intel Xeon).", "Together these used 58 vCPU-minutes."]}}